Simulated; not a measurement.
{"material": "Pm-3m LuMg(100) on Pnma MoGe₂(101)", "family": "joints between two conductors", "design": {"substrate": "MoGe2", "film": "LuMg", "fit": 1}, "method": "One abrupt interface between two stoichiometric slabs in vacuum, at 0 K, with the film strained to the substrate. Indices are on the axes of each space group's standard setting. Each crystal was relaxed beforehand in r²SCAN+rVV10 in VASP. The learned potential PET-MAD ranked its faces and endings, and with D3 chose the arrangement, and but for magnetic metals and some other magnets set the film's thinning and inner displacements and each slab's far face, which DFT holds as they are. r²SCAN+rVV10 in our DFT code (PAW, 480 eV, dipole correction) relaxed up to 6 Å on each side of the interface, and the same atoms of each slab alone, for up to three pairs of endings. The values are those of the pair with the highest work of separation less the cost of its two cuts, which is the potential's less what the bare slabs gain in DFT.", "check_against_measurements": {"summary": "The works were compared with published values for 30 pairs. The 6 pairs of solid elements, whose values rest on estimated surface energies, were 0.27 J/m² off (root mean square), but the 24 of a metal on a carbide, nitride or boride, mostly measured as liquid drops and then raised by 28% (the median by which the solid metals' calculated surface energies exceed their liquids' measured surface tensions), were 1.3 J/m² too high on average, and their differences hardly beat predicting none (1.15 against 1.26 J/m²). The work functions of 41 faces, nearly all of elements, were 0.31 eV off, and 0.11 eV too low on average. Works between other compounds, and the distance, are unchecked. About a fifth of the library was added after this comparison: most of its magnets, ordered alloys and semimetals, every crystal of over 24 atoms, and those with Pr, Nd or a noble gas.", "properties": {"work of separation": {"bar": "missed, with an error in a change of 1.18 J/m², against a bar of 0.45 and 1.44 for predicting no change", "least_change_taken_as_resolved": "1.45 J/m²"}, "contact potential": {"bar": "missed, with an error in a change of 0.41 eV, against a bar of 0.30 and 0.82 for predicting no change", "least_change_taken_as_resolved": "0.45 eV"}}}, "known_limit": "Where our DFT code holds a lanthanide's 4f shell in the core, it uses pslibrary's PAW files with an added f projector. That projector was set by agreement with VASP, so a repeat in VASP isn't wholly independent.", "warnings": ["The 4f electrons of Lu are held in the core, as for a trivalent atom, by pslibrary's PAW files with an added f projector that was set by agreement with VASP.", "Nothing tests how far the two crystals would react in time, or whether this interface could be grown. Other faces, endings or oxygen contents can give very different values."], "caution": "Some of these results are doubtful; see the notes after them.", "substrate": {"formula": "MoGe2", "space_group": "Pnma", "lattice_lengths_A": [6.334, 3.451, 8.56], "face": "(101)", "cells_in_the_ending": 1, "outer_planes_before_relaxing": "Ge, MoGe at 0.6 Å, MoGe at 1.4 Å, Ge at 2.0 Å", "on_the_relaxed_bare_face": "each element's outermost atom lies at a depth of 0.0 Å for Ge and 0.6 Å for Mo", "bare_work_function_eV": 4.69}, "film": {"formula": "LuMg", "space_group": "Pm-3m", "lattice_lengths_A": [3.71, 3.71, 3.71], "face": "(100)", "cells_in_the_ending": 1, "outer_planes_before_relaxing": "Lu, Mg at 1.9 Å", "on_the_relaxed_bare_face": "each element's outermost atom lies at a depth of 0.0 Å for Lu and 1.8 Å for Mg", "note": "The lattice lengths are the unstrained crystal's, and the bare levels the strained film's.", "bare_work_function_eV": 3.24}, "fit": "8 cells of LuMg(100) on 3 of MoGe₂(101), with [01-1] along [010], in 110.3 Å² and 172 atoms; the film is strained by +1.5% and −1.3% in the plane and +0.1% along its normal", "values": {"work_of_separation_J_per_m2": 3.61, "shortest_distance_across_A": 2.54, "contact_potential_eV": -1.46}, "standard_errors": {}, "definitions": {"work_of_separation_J_per_m2": "The energy to part the interface into two relaxed slabs, with the film still strained.", "shortest_distance_across_A": "The shortest distance between an atom of the substrate and one of the film.", "contact_potential_eV": "The film's work function less the substrate's, on the bare faces that join."}, "search": ["the learned potential PET-MAD, with D3's dispersion, relaxed 48 placings of 6 pairs of endings, and has a work of separation of 3.65 J/m² for this one", "MoGe₂ ends, before relaxing and in one cell of its face, in Ge, MoGe at 0.6 Å, MoGe at 1.4 Å, Ge at 2.0 Å", "LuMg ends, before relaxing and in one cell of its face, in Lu, Mg at 1.9 Å"], "other_endings": ["in the same DFT with MoGe₂ ending in Ge, MoGe at 0.5 Å, MoGe at 1.3 Å, Ge at 1.8 Å, which ranks 0.26 J/m² behind: contact potential −1.55 eV and work of separation 3.35 J/m², with a bare work function of 4.79 eV for MoGe₂ and Lu–Ge nearest across (its joined cell's furthest atom, of Ge, moved 2.53 Å; less sure, for a rearranged joined cell and the start of a reaction or of mixing)", "in the same DFT with MoGe₂ ending in MoGe, Ge at 0.6 Å, Ge at 1.3 Å, MoGe at 1.8 Å, which ranks 0.30 J/m² behind: contact potential −1.38 eV and work of separation 3.16 J/m², with a bare work function of 4.62 eV for MoGe₂ and Lu–Mo nearest across (its joined cell's furthest atom, of Lu, moved 1.06 Å)"], "bonding": "shortest distance across 2.54 Å (Mg–Ge, the film's atom first); contacts within 1.17 times their covalent radii and 0.7 Å of both atoms' shortest: Mg–Ge 1.8 per nm² at 2.54–2.72 Å, Lu–Mo 11.8 per nm² at 2.69–3.20 Å, Lu–Ge 27.2 per nm² at 2.72–3.27 Å", "structure": {"cell_A": [[10.354, 0.0, 0.0], [0.0, 10.649, 0.0], [0.0, 0.0, 43.2]], "symbols": "Ge Ge Mo Mo Ge Ge Ge Mo Ge Ge Mo Ge Ge Ge Mo Mo Ge Ge Ge Mo Ge Ge Mo Ge Ge Ge Mo Mo Ge Ge Ge Mo Ge Ge Mo Ge Ge Ge Mo Mo Ge Ge Ge Mo Ge Ge Mo Ge Ge Ge Mo Mo Ge Ge Ge Mo Ge Ge Mo Ge Ge Ge Mo Mo Ge Ge Ge Mo Ge Ge Mo Ge Ge Ge Mo Mo Ge Ge Ge Mo Ge Ge Mo Ge Ge Ge Mo Mo Ge Ge Ge Mo Ge Ge Mo Ge Ge Ge Mo Mo Ge Ge Ge Mo Ge Ge Mo Ge Mg Lu Mg Lu Mg Lu Mg Lu Mg Lu Mg Lu Mg Lu Mg Lu Mg Lu Mg Lu Mg Lu Mg Lu Mg Lu Mg Lu Mg Lu Mg Lu Mg Lu Mg Lu Mg Lu Mg Lu Mg Lu Mg Lu Mg Lu Mg Lu Mg Lu Mg Lu Mg Lu Mg Lu Mg Lu Mg Lu Mg Lu Mg Lu", "substrate_atoms": 108, "positions_from_the_learned_potential_A": [[2.59, 9.54, 7.04], [2.6, 5.01, 7.42], [0.86, 0.73, 7.76], [2.59, 7.25, 8.46], [0.86, 3.3, 8.28], [0.86, 9.11, 8.86], [2.59, 1.51, 9.53], [2.59, 4.29, 10.1], [0.86, 6.33, 10.15], [2.59, 8.65, 10.84], [0.86, 0.05, 10.95], [0.86, 2.87, 11.48], [2.59, 5.86, 12.14], [2.59, 1.11, 12.57], [0.86, 7.77, 12.65], [2.59, 3.53, 13.46], [0.86, 10.19, 13.54], [0.86, 5.42, 13.95], [2.59, 8.43, 14.61], [2.59, 0.56, 15.2], [0.86, 2.63, 15.25], [2.59, 4.91, 15.95], [0.86, 6.97, 16.0], [0.87, 9.77, 16.57], [2.59, 2.14, 17.23], [2.59, 7.99, 17.68], [0.84, 4.05, 17.72], [2.59, 10.41, 18.49], [0.82, 6.46, 18.64], [0.97, 1.69, 19.11], [2.59, 4.82, 19.57], [2.59, 7.46, 20.33], [0.85, 9.45, 20.21], [2.59, 3.1, 22.74], [0.92, 3.45, 20.9], [0.43, 6.0, 21.75], [6.04, 9.54, 7.04], [6.05, 5.01, 7.42], [4.31, 0.73, 7.76], [6.04, 7.25, 8.46], [4.32, 3.3, 8.28], [4.32, 9.11, 8.86], [6.04, 1.51, 9.53], [6.04, 4.29, 10.1], [4.31, 6.33, 10.15], [6.04, 8.65, 10.84], [4.31, 0.05, 10.95], [4.31, 2.87, 11.48], [6.04, 5.86, 12.14], [6.04, 1.11, 12.57], [4.31, 7.77, 12.65], [6.04, 3.53, 13.46], [4.31, 10.19, 13.54], [4.31, 5.42, 13.95], [6.04, 8.43, 14.61], [6.04, 0.56, 15.2], [4.31, 2.63, 15.25], [6.04, 4.91, 15.95], [4.31, 6.97, 16.0], [4.31, 9.77, 16.57], [6.03, 2.13, 17.29], [6.04, 8.03, 17.62], [4.33, 4.05, 17.72], [6.02, 10.46, 18.5], [4.36, 6.46, 18.64], [4.21, 1.69, 19.11], [6.15, 4.72, 19.74], [6.11, 7.57, 20.19], [4.32, 9.45, 20.21], [5.78, 1.28, 21.13], [4.26, 3.44, 20.9], [4.74, 6.0, 21.74], [9.49, 9.54, 7.04], [9.5, 5.01, 7.42], [7.77, 0.73, 7.76], [9.49, 7.25, 8.46], [7.77, 3.3, 8.28], [7.77, 9.11, 8.86], [9.49, 1.51, 9.53], [9.49, 4.29, 10.1], [7.77, 6.33, 10.15], [9.49, 8.65, 10.84], [7.77, 0.05, 10.95], [7.76, 2.87, 11.48], [9.49, 5.86, 12.14], [9.49, 1.11, 12.57], [7.77, 7.77, 12.65], [9.49, 3.53, 13.46], [7.77, 10.19, 13.54], [7.77, 5.42, 13.95], [9.49, 8.43, 14.61], [9.49, 0.56, 15.2], [7.77, 2.63, 15.25], [9.49, 4.91, 15.95], [7.77, 6.97, 16.0], [7.77, 9.8, 16.59], [9.51, 2.13, 17.29], [9.49, 8.03, 17.62], [7.76, 4.02, 17.72], [9.52, 10.46, 18.5], [7.76, 6.44, 18.6], [7.77, 1.69, 19.1], [9.38, 4.73, 19.75], [9.41, 7.57, 20.19], [7.76, 9.57, 20.08], [9.75, 1.28, 21.13], [7.76, 3.14, 21.12], [7.77, 8.55, 22.25], [2.59, 3.31, 36.16], [2.59, 5.97, 34.26], [2.59, 3.31, 32.41], [2.59, 5.97, 30.59], [2.59, 3.31, 28.74], [2.58, 6.01, 26.87], [2.58, 3.15, 25.3], [2.59, 5.8, 23.36], [7.76, 3.31, 36.16], [7.76, 5.97, 34.26], [7.76, 3.31, 32.41], [7.76, 5.97, 30.59], [7.76, 3.31, 28.74], [7.76, 5.99, 27.0], [7.76, 3.55, 25.05], [7.75, 5.75, 22.23], [10.35, 0.65, 36.16], [10.35, 3.31, 34.26], [10.35, 0.65, 32.41], [10.35, 3.31, 30.59], [10.35, 0.65, 28.74], [10.31, 3.32, 26.92], [0.25, 0.55, 24.98], [10.15, 3.25, 23.35], [2.59, 8.63, 36.16], [2.59, 0.65, 34.26], [2.59, 8.63, 32.41], [2.59, 0.65, 30.59], [2.59, 8.63, 28.74], [2.59, 0.59, 27.1], [2.59, 8.81, 24.98], [2.59, 0.64, 21.56], [5.17, 0.65, 36.16], [5.18, 3.31, 34.26], [5.18, 0.65, 32.41], [5.17, 3.31, 30.59], [5.17, 0.65, 28.74], [5.22, 3.32, 26.92], [4.93, 0.55, 24.98], [5.37, 3.25, 23.36], [7.76, 8.63, 36.16], [7.76, 0.65, 34.26], [7.76, 8.63, 32.41], [7.76, 0.65, 30.59], [7.76, 8.63, 28.74], [7.76, 0.67, 26.74], [7.76, 8.44, 24.94], [7.77, 0.64, 23.14], [10.35, 5.97, 36.16], [10.35, 8.63, 34.26], [10.35, 5.97, 32.41], [10.35, 8.63, 30.59], [10.35, 5.97, 28.74], [10.35, 8.63, 26.86], [10.16, 6.05, 24.96], [0.21, 8.62, 22.88], [5.17, 5.97, 36.16], [5.18, 8.63, 34.26], [5.18, 5.97, 32.41], [5.17, 8.63, 30.59], [5.17, 5.97, 28.74], [5.17, 8.63, 26.86], [5.38, 6.05, 24.96], [4.97, 8.62, 22.88]], "relaxed_positions_A": [[2.59, 9.54, 7.04], [2.6, 5.01, 7.42], [0.86, 0.73, 7.76], [2.59, 7.25, 8.46], [0.86, 3.3, 8.28], [0.86, 9.11, 8.86], [2.59, 1.51, 9.53], [2.59, 4.29, 10.1], [0.86, 6.33, 10.15], [2.59, 8.65, 10.84], [0.86, 0.05, 10.95], [0.86, 2.87, 11.48], [2.59, 5.86, 12.14], [2.59, 1.11, 12.57], [0.86, 7.77, 12.65], [2.59, 3.53, 13.46], [0.86, 10.19, 13.54], [0.86, 5.42, 13.95], [2.59, 8.43, 14.61], [2.59, 0.56, 15.2], [0.86, 2.63, 15.25], [2.59, 4.91, 15.95], [0.86, 6.97, 16.0], [0.86, 9.74, 16.56], [2.59, 2.14, 17.22], [2.59, 7.97, 17.69], [0.85, 4.03, 17.73], [2.59, 10.38, 18.51], [0.82, 6.43, 18.65], [0.96, 1.67, 19.1], [2.59, 4.78, 19.57], [2.59, 7.43, 20.38], [0.86, 9.43, 20.2], [2.59, 3.08, 22.86], [1.0, 3.39, 20.95], [0.48, 5.96, 21.75], [6.04, 9.54, 7.04], [6.05, 5.01, 7.42], [4.31, 0.73, 7.76], [6.04, 7.25, 8.46], [4.32, 3.3, 8.28], [4.32, 9.11, 8.86], [6.04, 1.51, 9.53], [6.04, 4.29, 10.1], [4.31, 6.33, 10.15], [6.04, 8.65, 10.84], [4.31, 0.05, 10.95], [4.31, 2.87, 11.48], [6.04, 5.86, 12.14], [6.04, 1.11, 12.57], [4.31, 7.77, 12.65], [6.04, 3.53, 13.46], [4.31, 10.19, 13.54], [4.31, 5.42, 13.95], [6.04, 8.43, 14.61], [6.04, 0.56, 15.2], [4.31, 2.63, 15.25], [6.04, 4.91, 15.95], [4.31, 6.97, 16.0], [4.31, 9.74, 16.56], [6.03, 2.12, 17.29], [6.05, 8.01, 17.64], [4.33, 4.03, 17.74], [6.01, 10.44, 18.52], [4.35, 6.43, 18.65], [4.22, 1.67, 19.1], [6.13, 4.65, 19.79], [6.1, 7.51, 20.24], [4.32, 9.43, 20.2], [5.74, 1.17, 21.18], [4.18, 3.39, 20.96], [4.7, 5.96, 21.75], [9.49, 9.54, 7.04], [9.5, 5.01, 7.42], [7.77, 0.73, 7.76], [9.49, 7.25, 8.46], [7.77, 3.3, 8.28], [7.77, 9.11, 8.86], [9.49, 1.51, 9.53], [9.49, 4.29, 10.1], [7.77, 6.33, 10.15], [9.49, 8.65, 10.84], [7.77, 0.05, 10.95], [7.76, 2.87, 11.48], [9.49, 5.86, 12.14], [9.49, 1.11, 12.57], [7.77, 7.77, 12.65], [9.49, 3.53, 13.46], [7.77, 10.19, 13.54], [7.77, 5.42, 13.95], [9.49, 8.43, 14.61], [9.49, 0.56, 15.2], [7.77, 2.63, 15.25], [9.49, 4.91, 15.95], [7.77, 6.97, 16.0], [7.77, 9.77, 16.58], [9.51, 2.12, 17.29], [9.48, 8.01, 17.64], [7.77, 3.99, 17.74], [9.52, 10.44, 18.52], [7.77, 6.38, 18.64], [7.77, 1.66, 19.11], [9.4, 4.65, 19.79], [9.43, 7.51, 20.24], [7.77, 9.51, 20.07], [9.79, 1.17, 21.18], [7.77, 3.04, 21.18], [7.77, 8.54, 22.27], [2.59, 3.3, 36.28], [2.59, 5.96, 34.38], [2.59, 3.3, 32.53], [2.59, 5.96, 30.72], [2.59, 3.3, 28.86], [2.59, 6.02, 26.97], [2.59, 3.19, 25.4], [2.59, 5.78, 23.46], [7.76, 3.3, 36.28], [7.77, 5.96, 34.38], [7.77, 3.3, 32.53], [7.76, 5.96, 30.72], [7.76, 3.3, 28.86], [7.76, 5.98, 27.09], [7.76, 3.54, 25.11], [7.76, 5.74, 22.17], [10.35, 0.64, 36.28], [10.35, 3.3, 34.38], [10.35, 0.64, 32.53], [10.35, 3.3, 30.72], [10.35, 0.64, 28.86], [10.3, 3.31, 27.02], [0.18, 0.51, 25.09], [10.12, 3.19, 23.34], [2.59, 8.62, 36.28], [2.59, 0.64, 34.38], [2.59, 8.63, 32.53], [2.59, 0.64, 30.72], [2.59, 8.62, 28.86], [2.59, 0.58, 27.14], [2.59, 8.76, 25.09], [2.59, 0.66, 21.49], [5.18, 0.64, 36.28], [5.18, 3.3, 34.38], [5.18, 0.64, 32.53], [5.18, 3.3, 30.72], [5.18, 0.64, 28.86], [5.23, 3.31, 27.02], [4.99, 0.51, 25.09], [5.41, 3.19, 23.34], [7.76, 8.62, 36.28], [7.77, 0.64, 34.38], [7.77, 8.63, 32.53], [7.76, 0.64, 30.72], [7.76, 8.62, 28.86], [7.76, 0.66, 26.87], [7.76, 8.47, 24.99], [7.76, 0.66, 23.25], [10.35, 5.96, 36.28], [10.35, 8.62, 34.38], [10.35, 5.96, 32.53], [10.35, 8.62, 30.72], [10.35, 5.96, 28.86], [10.35, 8.61, 26.97], [10.15, 6.03, 25.02], [0.22, 8.61, 22.86], [5.18, 5.96, 36.28], [5.18, 8.62, 34.38], [5.18, 5.96, 32.53], [5.18, 8.62, 30.72], [5.18, 5.96, 28.86], [5.18, 8.61, 26.97], [5.38, 6.03, 25.02], [4.96, 8.61, 22.86]], "largest_force_eV_per_A": 0.048}, "notes_on_the_results": {"warnings": ["The joined cell has rearranged, moving an atom of Ge in MoGe₂ by 2.7 Å and an atom of Lu in LuMg by 1.8 Å, and another search could end elsewhere.", "The crystals have begun to react or mix, and the values include that. These atoms have lost at least half of their shortest bonds to their own crystal, and are bonded to the other: 1 Ge of MoGe₂ (from Ge to Mg) and 1 Lu of LuMg (from Mg to Ge)."]}, "run_times": ["structure search with the learned potential PET-MAD and D3 (172 atoms): 351 s on 16 vCPUs (AMD EPYC).", "r²SCAN+rVV10 relaxation of a slab in our DFT code, 5 runs (64 to 172 atoms): 239 to 3,884 s each on 16 vCPUs (AMD EPYC, Intel Xeon).", "r²SCAN+rVV10 single point of a slab in our DFT code, 3 runs (172 atoms): 798 to 1,435 s each on 60 vCPUs (AMD EPYC, Intel Xeon).", "r²SCAN+rVV10 relaxation of a slab in our DFT code, 3 runs (108 atoms): 199 to 413 s each on 16 vCPUs (Intel Xeon).", "r²SCAN+rVV10 single point of a slab in our DFT code, 3 runs (108 atoms): 177 to 319 s each on 16 vCPUs (Intel Xeon).", "r²SCAN+rVV10 single point of a slab in our DFT code (64 atoms): 328 s on 16 vCPUs (Intel Xeon)."]}